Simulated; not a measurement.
{"formula": "ScTiAg", "space_group": "P4/nmm", "property": "orbital make-up of the electronic states", "method": {"name": "r²SCAN, with Löwdin's projections of the states", "program": "our DFT code", "known_error": "In our tests on 61 crystals, our DFT code and VASP agreed within 0.05 eV on a centre and 1 point on a share nine times in ten, but another choice of orbitals often changes a share by 10 to 60% of itself, and typically moves a centre by 0.1 eV, or by 0.3 for an early metal's d and 0.7 for a metal's p."}, "notes": ["Our DFT code projects the states on free atoms' orbitals, made orthogonal by Löwdin's method, and our own script averages over energy, so counts and shares are approximate.", "A shell's centre is the mean energy of the middle 80% of its filled states, over all its element's atoms, and its marks are the means around their 10% and 90% points. Its count includes its share of the bonds, so a formally empty shell has one too.", "Energies are from the Fermi level, and states are counted down to −12 eV, or −17 for Sc 3d and Ti 3d. A shell may have gaps between its marks, so its centre is a mean and needn't be a level. Weight in a distant band can pull a mark far out, and the centre too.", "Densities of states are of both spins, and are converged to about 5%, except beside narrow peaks and in dips. Those at the Fermi level are averaged over about 0.1 eV, so beside a steep edge they take in its tail.", "The rest of the states lies in shells that aren't named, such as most elements' outer s, or in no orbital, as between the atoms. Most metals' empty p shells aren't projected on, so their neighbours' counts and shares take in part of that weight.", "The d shell of Sc is wide enough to take in part of the neighbours' states, so its weight in the filled states and at the Fermi level can be too high.", "The remaining notes are on the crystal's structure and ground state.", "r²SCAN can give a metal moments that are too large, or that the real one lacks, and can choose the wrong order."], "caution": "The crystal's structure or ground state is in some doubt; see the notes after the results.", "structure": {"origin_choice": 2, "cell": {"a": 3.508, "c": 9.432}, "sites": [["Sc", "2c", 0.25, 0.25, 0.2405], ["Ti", "2c", 0.25, 0.25, 0.5627], ["Ag", "2c", 0.25, 0.25, 0.918]], "relaxed_in": "r²SCAN", "starting_structure": "a calculated one from the Alexandria database"}, "values": {"filled_shells": {"Sc 3d": {"electrons_per_atom": 1.9, "centre_eV": -1.29, "lower_mark_eV": -4.3, "upper_mark_eV": -0.2}, "Ti 3d": {"electrons_per_atom": 2.9, "centre_eV": -1.08, "lower_mark_eV": -2.0, "upper_mark_eV": -0.3}, "Ag 4d": {"electrons_per_atom": 9.8, "centre_eV": -5.14, "lower_mark_eV": -5.9, "upper_mark_eV": -4.3}}, "states_at_the_fermi_level_per_eV_per_atom": 0.77, "mean_states_per_eV_per_atom_in_ranges_from_the_fermi_level": {"−1.5 to 0 eV": 0.99, "−0.3 to 0 eV": 0.99, "0 to 0.3 eV": 0.62, "0 to 1.5 eV": 0.89}, "shares_at_the_fermi_level_percent": {"Sc 3d": 39, "Ti 3d": 35, "Ag 4d": 1, "the rest": 25}, "states_at_the_fermi_level_per_eV_per_atom_of_its_element": {"Sc 3d": 0.9, "Ti 3d": 0.8, "Ag 4d": 0.025}}, "ground_state": {"method": "r²SCAN", "program": "our DFT code", "energy_above_hull_meV_per_atom": 60, "magnetic_order": "antiferromagnetic"}, "notes_on_the_results": {"notes": ["Within 1.5 eV of the Fermi level the density of states, per eV and atom and averaged over about 0.1 eV, is highest (1.24) at −0.80 eV. It stays above half of that from −1.73 to −0.48 eV, which reaches beyond those 1.5 eV. Within 1.5 eV of the Fermi level it is lowest (0.39) at −0.40 eV.", "The remaining notes are on the crystal's structure and ground state.", "In its magnetic order, a distortion strains the crystal by up to 0.3%, which is averaged out in the structure that is given."]}, "run_times": {"this_property": ["Our DFT code, r²SCAN single point with density of states (12 atoms, 196 k-points, 1,183-point k-mesh for the density of states, spin-polarised): 79 s on 16 vCPUs (AMD EPYC)."]}}